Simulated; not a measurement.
{"formula": "Mg4CdS5", "space_group": "I-4m2", "property": "point defect", "of": {"defect": "Li on Mg's site", "site": ["Mg", "4e", 0, 0, 0.3974]}, "method": {"name": "HSE06 supercell at one k-point, with the atoms held where r²SCAN left them after a search in PBEsol, and corrected for its size", "program": "VASP 6.6.1, with our DFT code for the band gap and the permittivities, and pydefect 0.10.1 for the correction", "known_error": "Only two deep acceptors' levels were checked, which were 0.06 and 0.13 eV deeper than measured; it binds localised holes less deeply than our study in r²SCAN, by up to 2 eV in the widest gaps."}, "notes": ["This Li has no valence electron left to give once the defect's charge is −1, so at +1 the further holes are on the host's atoms. Only the nearest neighbours are listed, so longer bonds may be left out.", "The remaining notes are on the crystal's structure and ground state.", "The gap in r²SCAN is typically 20 to 30% too narrow, by our tests."], "caution": "Some of these results are doubtful; see the notes after them.", "values": {"host_band_gap_eV": 3.74, "stable_charges": null, "transition_levels": [{"charges": "+1/-1", "above_valence_band_eV": null, "below_conduction_band_eV": null}]}, "structure": {"cell": {"a": 4.037, "c": 28.479}, "sites": [["Mg", "4e", 0, 0, 0.2009], ["Mg", "4e", 0, 0, 0.3974], ["Cd", "2a", 0, 0, 0], ["S", "2c", 0, 0.5, 0.25], ["S", "4f", 0, 0.5, 0.054], ["S", "4f", 0, 0.5, 0.6518]], "relaxed_in": "r²SCAN", "starting_structure": "a calculated one, made by putting other elements into a structure from the Materials Project or the Crystallography Open Database and relaxing it with the learned potential PET-OMat"}, "ground_state": {"method": "r²SCAN", "program": "our DFT code", "energy_above_hull_meV_per_atom": 27, "magnetic_order": "none"}, "notes_on_the_results": {"notes": ["Charges from +3 to −1 were calculated, in a supercell of 90 atoms whose images lie 12.1 Å apart. There, at one mean-value k-point, away from Γ, VASP relaxed 18 defect structures with PBEsol, and then, with r²SCAN, the best at each charge that the defect held. A relaxation stops, often at its first step in the second functional, once it is predicted to gain under 4 meV more in the first or 8 meV in the second, and that gain is counted. One that runs out of steps may have up to 50 meV left. The size correction (after Kumagai and Oba) uses a static permittivity of 6.7 to 6.8 by axis. Of two sites it is on the one that is lowest at a charge of −1, by 0.02 eV in PBEsol. Its other charges were started only there, and on another site its levels may differ.", "VASP then ran HSE06 on three of the defect's structures and on the perfect cell, with the atoms held. Those are the states that were stable in r²SCAN or might become so, and the hybrid hasn't tested any other charge. The valence-band top is the perfect cell's highest level, moved by r²SCAN's step from its k-point to the true top, and the gap of 3.7 eV is HSE06's by our DFT code.", "As the Fermi level rises through the gap, the defect's charge seems to go from +1 to −1. (+1/−1) isn't settled: at a charge of 0, the study in r²SCAN, with self-interaction taken out, traps its hole, and the hybrid binds it less than that study does, and by under 0.6 eV if at all, on a structure from that study. Whatever that state's energy, the charges +1 and −1 cross 0.70 eV above the valence-band top and 3.04 eV below the conduction-band bottom, so the acceptor level is at least that deep. The charge of +1 may not be stable at all, since the state at a charge of 0 may lie lower.", "Counting from the valence-band top, the study from r²SCAN's energies, in the same gap, has (+1/0) unsettled at 0.13 eV; (0/−1) at 1.05 eV. That study's energy at a charge of 0 isn't plain r²SCAN's, whose self-interaction tends to spread a carrier. The trapped hole's energy is taken from its orbital, as calculated in the same structure without that carrier.", "At a charge of −1, it has 4 S at 2.44 Å, where Mg had 4 S at 2.45 Å. At a charge of +1, it has 4 S at 2.31 to 2.45 Å, where Mg had 4 S at 2.45 Å, and lies 0.4 Å off the site, and 2 S atoms have moved 1.0 Å off their sites, and two S have formed a bond of 2.11 Å.", "With self-interaction taken out, the study in r²SCAN traps a hole 1.05 eV from the valence-band top, at a charge of 0. Methods can differ by half an eV or more on such a carrier, even on one structure.", "These further numbers aren't settled. A state at a charge of 0 isn't counted, since a carrier is bound less than in r²SCAN with its self-interaction taken out. If it is counted, then by HSE06's own states, at +1, 0 and −1, the metastable (0/−1) lies 0.47 eV above the valence-band top.", "HSE06 often makes so wide a gap too narrow, by a few tenths of an eV or, in the widest, by over 2 eV, so levels may lie further from one edge or both than is given, and one just inside the true gap may be missed.", "The remaining notes are on the crystal's structure and ground state.", "Another structure of this formula, one from Alexandria in space group P3m1, lies 6 meV per atom below the crystal."]}, "run_times": {"this_property": ["Our DFT code, r²SCAN single point (10 atoms, 49 k-points): 7 s on 4 vCPUs (AMD EPYC).", "Our DFT code, HSE06 single point (10 atoms, 25 k-points): 17 s on 16 vCPUs (AMD EPYC).", "Our DFT code, r²SCAN single point with band energies (10 atoms, 81 k-points, bands at 4 k-points): 8 s on 4 vCPUs (AMD EPYC).", "Our DFT code, r²SCAN DFPT Γ-point phonons, permittivity and Born charges with their ground state (10 atoms, 49 k-points, further k-points of its own for the field's response): 24 s on 16 vCPUs (AMD EPYC).", "pydefect, finite-size charge corrections, 29 runs: 2 to 5 s each on 4 vCPUs, summing to 87 s.", "Its runs, timed or not, include those on the perfect crystal, and the semilocal search for the defect's structures."]}}